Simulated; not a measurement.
{"formula": "YZrNi2P2", "space_group": "P6_3/mmc", "property": "Bader charges", "method": {"name": "r²SCAN, with Bader's analysis of the density", "program": "our DFT code", "known_error": "In our tests on over 100 crystals, our DFT code's and VASP's mean charges of an element differed by 0.01 e in the median, and by about 0.3 e at most, in perchlorates, where our DFT code's match a calculation with all the electrons."}, "notes": ["A Bader charge is not an oxidation state: in a salt it's usually smaller, and in an alloy it also counts how the atoms share the space.", "Our own script averages the atoms' charges, and gives any maximum of the density on a bond between two like atoms of a non-metal or metalloid to those atoms.", "Electrons between the atoms, as in an electride, count as an atom's unless the density has a maximum there."], "values": {"mean_charges_e": {"Y": 1.77, "Zr": 1.76, "Ni": -0.53, "P": -1.23}, "mean_basin_volumes_Å3": {"Y": 14.5, "Zr": 12.9, "Ni": 14.0, "P": 19.5}}, "structure": {"cell": {"a": 3.832, "c": 14.857}, "sites": [["Y", "2a", 0, 0, 0], ["Zr", "2b", 0, 0, 0.25], ["Ni", "4f", "1/3", "2/3", 0.1451], ["P", "4f", "1/3", "2/3", 0.6265]], "relaxed_in": "r²SCAN", "starting_structure": "a calculated one, made by putting other elements into a structure from the Materials Project or the Crystallography Open Database and relaxing it with the learned potential PET-OMat"}, "ground_state": {"method": "r²SCAN", "program": "our DFT code", "energy_above_hull_meV_per_atom": 0, "magnetic_order": "none"}, "run_times": {"this_property": ["Our DFT code, r²SCAN single point with Bader charges (12 atoms, 676 k-points): 38 s on 4 vCPUs (AMD EPYC)."]}}